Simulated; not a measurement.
{"material": "amorphous SiO₂/largely crystalline HfO₂ with an oxide layer of 75% B and 25% Ce", "family": "dipole layers between amorphous silica and largely crystalline hafnia", "design": {"dopant": "B", "codopant": "Ce", "share": 25}, "added_cations_1e14_per_cm2": {"B": 5.44, "Ce": 1.81}, "method": "Learned potentials made this structure. NEP89 quenched the two films, and PET-MAD relaxed them, and then, with every mass set to 25 u, melted the middle of the stack at 5000 K, held it at 3200 K for 4.5 ps, cooled it to 1400 K in 9 ps and then to 100 K, and relaxed it. r²SCAN at 500 eV (PAW, Γ point, dipole correction) then relaxed it for up to 12 steps, towards 0.12 eV/Å. Atoms tagged 0 stayed where the potentials put them, and those tagged 2 moved as one body. The undoped stacks' and crystalline oxides' values were calculated beforehand in the DFT code, with the same PAW files. A threshold shift is the vacuum step of a blank, which is the same stack with a layer of HfO₂, less this stack's.", "check_against_measurements": "This method missed its check: for six elements, differences between mean shifts were 0.32 V off, where 0.25 was allowed and predicting no change gives 0.44. That supports a large change's direction, and not its size. The other quantities are unchecked. No measured shift was compared for B. No measured shift was compared for Ce.", "limits": "There is no silicon channel, gate metal or fixed charge, and the layer was put at the interface by hand. The potentials have no explicit long-range electrostatics. PET-MAD's energies favour large dipoles more than r²SCAN's do, so it probably exaggerates differences between layers. The slab's free faces can set its gap. The melt's height is fixed by an assumed volume for each oxide, which the added thickness mostly repeats.", "note": "This is one small glass. Its step scatters from glass to glass by 0.6 to 1.2 V, depending on the layer, so only the mean of many is a prediction. A state's shares are as the DFT code divides it among the atoms, and another division would give other shares.", "zero_of_the_shifts": "The blank only adds HfO₂ to HfO₂, which should shift nothing, yet its vacuum step lies 0.26 ± 0.05 V from that of the stack with no layer, for an unknown cause. So the zero of these shifts is unsure by about that much, and those from the blank were mostly more negative than the measured ones.", "threshold_shift_of_all_cells_V": {"mean": -0.508, "standard_error": 0.073, "cells": 122, "mean_from_the_stack_with_no_layer": -0.241}, "r2SCAN": {"vacuum_step_hafnia_less_silica_eV": -1.82, "slab_gap_eV": 1.378, "highest_filled_state_shares": {"Si": 0.0, "O": 0.93, "Hf": 0.03, "B": 0.04, "Ce": 0.0}, "lowest_empty_state_shares": {"Si": 0.0, "O": 0.03, "Hf": 0.0, "B": 0.0, "Ce": 0.97}, "threshold_shift_V": 0.126, "largest_force_left_eV_per_angstrom": 0.068, "dopants": {"B": {"effective_coordination_number": 2.95, "oxygen_bond_angstrom": 1.372, "share_of_its_oxygens_on_Si": 0.19, "share_of_its_oxygens_on_Hf": 0.5}, "Ce": {"effective_coordination_number": 4.52, "oxygen_bond_angstrom": 2.227, "share_of_its_oxygens_on_Si": 0.3, "share_of_its_oxygens_on_Hf": 0.5}}, "Si_O_Si_bridges": 45, "oxygens_on_one_Si": 6, "O_O_bonds": 0}, "structure_from_the_learned_potentials": {"cell_angstrom": [10.5, 10.5, 29.0], "elements": "Si O O O O O Si O O O O O Si Si O Si O O O Si O O O Si O Si Si Si O O Si Si O Si Si Si O O O Si Si O Si O O Si O O O O O Si O Si O O O O Si O Si O Si O O O O O O O O O O O O O O O Hf Hf O O O O O Hf Hf Hf Hf O O O O O O O Hf O Hf Hf O Hf O Hf Hf O O O O O Hf O O O O O O Hf O O O Hf O O Hf Hf O Hf O O Hf O Hf Hf O Hf O O O O O O Hf Hf O O O O O B B O O B B O B O O Ce Ce O O O B", "tags": "110111110011111110000100100001110110001000001000001010101010001011100111111222121221212111212211212222212221112112122112121111122212212211122211111111111111111111111", "positions_angstrom": [[9.867, 2.49, 11.747], [1.218, 6.006, 12.667], [5.498, 1.942, 7.823], [5.061, 8.302, 12.002], [8.367, 2.068, 12.204], [3.631, 7.486, 10.054], [2.44, 6.624, 9.451], [3.551, 6.912, 15.329], [8.62, 5.064, 6.723], [3.021, 6.167, 8.029], [2.319, 1.091, 11.679], [7.607, 4.229, 11.188], [4.731, 8.569, 10.445], [7.375, 3.32, 12.483], [3.949, 5.841, 12.389], [8.663, 4.694, 15.007], [6.398, 6.372, 11.254], [2.45, 4.68, 5.82], [6.457, 4.384, 8.052], [3.416, 8.642, 6.284], [3.221, 0.674, 7.463], [8.2, 5.926, 9.274], [1.993, 8.897, 7.08], [6.089, 3.212, 7.001], [9.568, 5.688, 14.093], [8.752, 9.887, 7.345], [2.376, 6.126, 6.514], [6.188, 8.374, 7.835], [5.011, 3.895, 5.997], [4.024, 1.913, 9.959], [2.498, 5.207, 12.018], [3.787, 0.824, 11.132], [9.232, 0.253, 6.046], [7.842, 5.787, 10.838], [10.15, 5.571, 12.588], [0.744, 7.982, 7.607], [3.233, 3.182, 7.816], [9.786, 8.64, 7.518], [1.094, 7.505, 9.141], [7.53, 5.58, 7.839], [8.826, 3.444, 6.624], [0.48, 1.343, 7.663], [0.002, 1.269, 6.104], [3.533, 9.895, 5.254], [2.23, 5.35, 10.414], [3.462, 3.5, 6.216], [7.404, 2.807, 6.153], [4.726, 8.61, 7.217], [8.807, 0.345, 8.664], [3.287, 2.171, 5.31], [6.032, 6.636, 13.853], [3.953, 1.818, 8.365], [0.328, 1.906, 12.892], [2.821, 0.724, 5.857], [2.435, 3.644, 12.456], [9.991, 2.781, 5.697], [4.703, 0.802, 12.497], [9.069, 2.975, 8.166], [5.316, 6.746, 12.415], [6.768, 6.92, 7.417], [9.789, 1.638, 8.724], [0.836, 6.633, 6.676], [1.914, 2.146, 12.846], [7.237, 9.408, 7.171], [3.978, 9.972, 10.324], [10.214, 1.944, 10.255], [10.122, 4.09, 11.9], [3.229, 7.18, 5.603], [1.272, 0.677, 5.343], [9.11, 6.416, 11.65], [7.648, 3.972, 13.936], [6.014, 8.555, 9.439], [1.038, 5.411, 20.026], [9.011, 5.24, 19.979], [8.944, 1.942, 20.028], [10.065, 5.374, 23.697], [2.008, 5.38, 23.736], [7.576, 3.632, 21.928], [2.17, 1.717, 18.179], [0.86, 0.124, 23.317], [2.362, 8.805, 16.264], [10.103, 3.623, 21.74], [2.009, 8.873, 23.736], [9.021, 7.148, 18.187], [4.81, 5.386, 23.678], [10.308, 0.081, 19.636], [3.441, 8.878, 22.202], [0.0, 3.599, 19.683], [2.51, 5.494, 18.555], [3.7, 8.895, 20.056], [4.811, 1.885, 23.68], [5.193, 9.39, 15.837], [10.102, 7.126, 21.74], [4.851, 7.13, 21.72], [0.967, 1.8, 19.867], [6.498, 7.012, 17.997], [8.693, 5.381, 22.224], [3.858, 7.156, 18.112], [8.693, 1.881, 22.224], [0.861, 7.126, 23.319], [7.578, 7.133, 21.929], [6.101, 0.134, 23.312], [4.81, 8.883, 23.676], [2.379, 8.809, 18.362], [0.862, 3.625, 23.319], [2.322, 0.126, 21.918], [4.85, 3.629, 21.723], [1.643, 3.73, 18.338], [4.236, 4.301, 17.802], [3.769, 5.359, 20.108], [6.103, 3.632, 23.311], [6.288, 5.435, 19.884], [6.231, 1.717, 19.65], [7.25, 5.383, 23.741], [5.401, 3.591, 15.839], [2.325, 3.629, 21.921], [10.066, 8.882, 23.696], [7.817, 8.794, 18.399], [1.288, 7.031, 18.098], [2.012, 1.875, 23.736], [7.208, 2.022, 16.223], [6.103, 7.133, 23.308], [6.238, 8.917, 19.712], [0.977, 8.819, 19.907], [5.158, 7.151, 19.641], [7.777, 5.403, 18.332], [3.721, 1.965, 19.866], [3.442, 1.878, 22.204], [7.253, 1.885, 23.746], [7.574, 0.135, 21.93], [5.236, 3.648, 19.619], [7.25, 8.884, 23.742], [3.441, 5.38, 22.204], [4.956, 0.121, 19.509], [2.322, 7.128, 21.917], [8.692, 8.884, 22.223], [8.976, 8.858, 20.124], [0.608, 2.088, 16.788], [8.876, 0.064, 18.182], [4.849, 0.131, 21.723], [10.07, 1.875, 23.693], [10.101, 0.122, 21.737], [10.403, 7.104, 19.659], [7.711, 1.796, 18.241], [6.327, 0.005, 17.712], [9.739, 3.597, 15.536], [3.066, 8.948, 14.107], [2.551, 1.729, 14.248], [6.8, 3.642, 18.293], [6.305, 9.702, 16.549], [2.91, 8.114, 15.191], [3.631, 2.273, 16.744], [5.591, 1.587, 14.523], [5.386, 1.767, 13.172], [4.386, 3.39, 16.749], [9.394, 3.4, 17.871], [6.166, 2.447, 15.526], [7.805, 5.413, 16.185], [3.617, 0.026, 17.991], [5.619, 6.933, 15.865], [3.454, 0.187, 15.284], [7.361, 8.866, 16.353], [1.147, 10.456, 18.098], [5.838, 2.84, 12.487], [10.148, 2.997, 16.688]]}, "structure_after_r2SCAN": {"cell_angstrom": [10.5, 10.5, 29.0], "elements": "Si O O O O O Si O O O O O Si Si O Si O O O Si O O O Si O Si Si Si O O Si Si O Si Si Si O O O Si Si O Si O O Si O O O O O Si O Si O O O O Si O Si O Si O O O O O O O O O O O O O O O Hf Hf O O O O O Hf Hf Hf Hf O O O O O O O Hf O Hf Hf O Hf O Hf Hf O O O O O Hf O O O O O O Hf O O O Hf O O Hf Hf O Hf O O Hf O Hf Hf O Hf O O O O O O Hf Hf O O O O O B B O O B B O B O O Ce Ce O O O B", "tags": "110111110011111110000100100001110110001000001000001010101010001011100111111222121221212111212211212222212221112112122112121111122212212211122211111111111111111111111", "positions_angstrom": [[9.872, 2.389, 11.745], [1.14, 5.913, 12.682], [5.498, 1.942, 7.823], [5.058, 8.222, 12.001], [8.369, 1.926, 12.141], [3.638, 7.384, 10.086], [2.418, 6.585, 9.454], [3.644, 6.681, 15.298], [8.62, 5.064, 6.723], [3.021, 6.167, 8.029], [2.307, 1.04, 11.641], [7.52, 4.131, 11.246], [4.716, 8.499, 10.439], [7.352, 3.139, 12.485], [3.88, 5.776, 12.389], [8.659, 4.406, 15.042], [6.297, 6.261, 11.158], [2.45, 4.68, 5.82], [6.457, 4.384, 8.052], [3.416, 8.642, 6.284], [3.221, 0.674, 7.463], [8.19, 5.852, 9.303], [1.993, 8.897, 7.08], [6.089, 3.212, 7.001], [9.536, 5.452, 14.161], [8.752, 9.887, 7.345], [2.376, 6.126, 6.514], [6.188, 8.374, 7.835], [5.011, 3.895, 5.997], [4.046, 1.846, 9.96], [2.428, 5.141, 12.011], [3.766, 0.73, 11.091], [9.232, 0.253, 6.046], [7.773, 5.678, 10.851], [10.077, 5.446, 12.629], [0.744, 7.982, 7.607], [3.233, 3.182, 7.816], [9.786, 8.64, 7.518], [1.096, 7.498, 9.142], [7.53, 5.58, 7.839], [8.826, 3.444, 6.624], [0.48, 1.343, 7.663], [0.002, 1.269, 6.104], [3.533, 9.895, 5.254], [2.16, 5.309, 10.411], [3.462, 3.5, 6.216], [7.404, 2.807, 6.153], [4.726, 8.61, 7.217], [8.807, 0.345, 8.664], [3.287, 2.171, 5.31], [6.046, 6.46, 13.769], [3.953, 1.818, 8.365], [0.334, 1.827, 12.904], [2.821, 0.724, 5.857], [2.399, 3.578, 12.462], [9.991, 2.781, 5.697], [4.688, 0.613, 12.442], [9.069, 2.975, 8.166], [5.267, 6.643, 12.358], [6.768, 6.92, 7.417], [9.789, 1.638, 8.724], [0.836, 6.633, 6.676], [1.923, 2.063, 12.841], [7.237, 9.408, 7.171], [3.913, 9.873, 10.286], [10.253, 1.906, 10.247], [10.069, 3.992, 11.896], [3.229, 7.18, 5.603], [1.272, 0.677, 5.343], [8.993, 6.298, 11.748], [7.644, 3.698, 13.976], [6.005, 8.529, 9.444], [0.967, 5.018, 20.076], [8.936, 4.83, 20.002], [8.869, 1.549, 20.058], [9.992, 4.967, 23.735], [1.934, 4.973, 23.774], [7.503, 3.225, 21.966], [2.08, 1.314, 18.223], [0.786, -0.282, 23.355], [2.332, 8.457, 16.282], [10.029, 3.217, 21.778], [1.936, 8.467, 23.774], [8.92, 6.755, 18.235], [4.736, 4.979, 23.716], [10.23, -0.324, 19.671], [3.367, 8.472, 22.24], [-0.078, 3.199, 19.726], [2.419, 5.089, 18.605], [3.62, 8.496, 20.086], [4.738, 1.478, 23.718], [5.141, 9.128, 15.802], [10.028, 6.719, 21.778], [4.777, 6.724, 21.758], [0.889, 1.394, 19.9], [6.393, 6.625, 18.001], [8.62, 4.975, 22.262], [3.741, 6.754, 18.164], [8.619, 1.475, 22.262], [0.787, 6.72, 23.357], [7.505, 6.727, 21.967], [6.028, -0.273, 23.35], [4.736, 8.476, 23.714], [2.298, 8.407, 18.383], [0.788, 3.219, 23.357], [2.248, -0.281, 21.956], [4.776, 3.222, 21.762], [1.554, 3.326, 18.385], [4.158, 3.887, 17.849], [3.698, 4.95, 20.143], [6.029, 3.226, 23.349], [6.214, 5.056, 19.908], [6.152, 1.319, 19.692], [7.176, 4.977, 23.779], [5.355, 3.197, 15.901], [2.251, 3.222, 21.96], [9.992, 8.475, 23.734], [7.728, 8.397, 18.449], [1.188, 6.628, 18.129], [1.938, 1.468, 23.774], [7.173, 1.646, 16.251], [6.029, 6.727, 23.346], [6.154, 8.524, 19.739], [0.902, 8.419, 19.938], [5.057, 6.758, 19.668], [7.683, 5.014, 18.376], [3.644, 1.571, 19.907], [3.368, 1.472, 22.242], [7.179, 1.478, 23.784], [7.501, -0.272, 21.968], [5.162, 3.248, 19.666], [7.176, 8.478, 23.78], [3.367, 4.974, 22.242], [4.864, -0.266, 19.551], [2.248, 6.722, 21.955], [8.619, 8.478, 22.261], [8.896, 8.453, 20.158], [0.562, 1.712, 16.788], [8.784, -0.346, 18.232], [4.776, -0.275, 21.761], [9.996, 1.469, 23.731], [10.027, -0.285, 21.775], [10.324, 6.705, 19.693], [7.632, 1.4, 18.278], [6.238, -0.355, 17.742], [9.739, 3.325, 15.59], [2.982, 8.695, 14.117], [2.614, 1.577, 14.201], [6.729, 3.246, 18.34], [6.226, 9.377, 16.571], [2.916, 7.84, 15.203], [3.582, 1.867, 16.777], [5.595, 1.272, 14.502], [5.38, 1.528, 13.167], [4.336, 2.99, 16.799], [9.335, 2.987, 17.897], [6.137, 2.079, 15.549], [7.752, 5.092, 16.21], [3.532, -0.363, 18.036], [5.709, 6.674, 15.8], [3.371, -0.071, 15.265], [7.266, 8.501, 16.384], [1.054, 10.059, 18.122], [5.827, 2.631, 12.528], [10.109, 2.639, 16.714]]}, "run_times": ["melt and quench of 2 cells with the learned potential PET-MAD, 64 runs (165 atoms): 2,127 to 4,550 s each on 4 vCPUs (AMD EPYC, Intel Xeon).", "r²SCAN relaxation, 126 runs (165 atoms): 375 to 9,217 s each on 16 vCPUs (AMD EPYC, Intel Xeon).", "HSE06 single point, 3 runs (165 atoms): 893 to 955 s each on 16 vCPUs (Intel Xeon).", "r²SCAN relaxation, with no result as it passed its time limit: 21,604 s on 16 vCPUs (Intel Xeon)."]}